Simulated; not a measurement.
{"formula": "Li2HP3O9", "space_group": "P1", "property": "spin–orbit splittings at the band edges", "method": {"name": "r²SCAN with spin–orbit coupling", "program": "dft", "known_error": "In our tests on 11 semiconductors with no atom heavier than tellurium, r²SCAN's split-off energies were typically 5% under the measured ones (in Carrier and Wei, arXiv:cond-mat/0403409), while its gaps are usually too narrow, and its spin splittings have had only one test against measurement (Sakano et al., arXiv:1205.3005)."}, "notes": ["The bands, and so the gap, were made self-consistent with spin–orbit coupling, with no atom moved.", "Coordinates of k are in the reciprocal axes of the conventional cell.", "The remaining notes are on the crystal's structure and ground state.", "The gap in r²SCAN is typically 20 to 30% too narrow, by our tests."], "structure": {"cell": {"a": 6.658, "b": 6.495, "c": 7.367, "alpha": 93.13, "beta": 104.16, "gamma": 90.49}, "sites": [["Li", "1a", 0, 0, 0], ["Li", "1a", 0.1877, 0.259, 0.7112], ["Li", "1a", 0.4858, 0.988, 0.0158], ["Li", "1a", 0.695, 0.249, 0.7036], ["H", "1a", 0.4533, 0.5653, 0.6768], ["H", "1a", 0.7831, 0.683, 0.0428], ["P", "1a", 0.0436, 0.4699, 0.0821], ["P", "1a", 0.1314, 0.7747, 0.6394], ["P", "1a", 0.3437, 0.9957, 0.4017], ["P", "1a", 0.4864, 0.4714, 0.0824], ["P", "1a", 0.6879, 0.7801, 0.6283], ["P", "1a", 0.8224, 0.2521, 0.3149], ["O", "1a", 0.1752, 0.9437, 0.7892], ["O", "1a", 0.1693, 0.848, 0.447], ["O", "1a", 0.2347, 0.5733, 0.6807], ["O", "1a", 0.28, 0.5269, 0.1473], ["O", "1a", 0.2868, 0.022, 0.1968], ["O", "1a", 0.3889, 0.1739, 0.541], ["O", "1a", 0.4535, 0.298, 0.9376], ["O", "1a", 0.5411, 0.8439, 0.4384], ["O", "1a", 0.5723, 0.6744, 0.0448], ["O", "1a", 0.6075, 0.5681, 0.6694], ["O", "1a", 0.6244, 0.399, 0.2769], ["O", "1a", 0.7154, 0.9461, 0.7784], ["O", "1a", 0.7867, 0.0739, 0.1755], ["O", "1a", 0.882, 0.2259, 0.5198], ["O", "1a", 0.8893, 0.7208, 0.5664], ["O", "1a", 0.9422, 0.68, 0.0404], ["O", "1a", 0.987, 0.3083, 0.9274], ["O", "1a", 0.998, 0.4046, 0.2712]], "relaxed_in": "r²SCAN", "starting_structure": "a guess, made by putting other elements into another crystal's structure, and relaxing or resizing it with learned potentials"}, "values": {"r²SCAN_gap_without_the_coupling_eV": 6.63, "r²SCAN_gap_with_the_coupling_eV": 6.63, "valence_top_at": "near k = (−0.53, 0.06, 0.42)", "conduction_bottom_at": "Γ", "valence_spin_splitting_meV": 1, "conduction_spin_splitting_meV": 0, "conduction_spin_splitting_coefficient_α_eV_Å": "under 0.05"}, "ground_state": {"method": "r²SCAN", "program": "dft", "energy_above_hull_meV_per_atom": 5, "magnetic_order": "none"}, "notes_on_the_results": {"notes": ["Without the coupling, neither edge is a threefold level that lies clear of the other bands, so no split-off energy is given.", "Spins at the valence edge: the band's two branches lie within 1 meV of each other. The edge lies 0.097 Å⁻¹ from the zone-boundary point k = (0.5, 0, −0.5), where time reversal makes them meet, and 3.4 meV higher than the band there. That is more than the splitting, so the edge has been moved by something else, and no linear coefficient describes it.", "Spins at the conduction edge: the band's two branches lie within 1 meV of each other. Near Γ they have no splitting that is linear in k, or one with a coefficient under 0.05 eV Å."]}, "run_times": {"this_property": ["r²SCAN+SOC single point with band energies (30 atoms, 36 k-points, with a search for the band edges over many further k-points): 55 s on 16 vCPUs (AMD EPYC)."]}}